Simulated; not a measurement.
{"formula": "Sc4Ir2Au", "space_group": "R-3m", "property": "Mössbauer parameters", "of": {"nucleus": "193Ir"}, "method": {"name": "r²SCAN", "program": "dft", "known_error": "These runs use's own PAW data, which differ from the ground state's."}, "notes": ["Spin–orbit coupling is left out, which can move the gradients at and beside Ir and Au. In our tests it moved some heavy elements' by next to nothing, and Bi's in Bi₂Se₃ by over half."], "structure": {"cell": {"a": 4.586, "c": 22.172}, "sites": [["Sc", "6c", 0, 0, 0.1299], ["Sc", "6c", 0, 0, 0.3815], ["Ir", "6c", 0, 0, 0.2515], ["Au", "3a", 0, 0, 0]], "relaxed_in": "r²SCAN", "starting_structure": "a calculated one from the Alexandria database"}, "values": {"sites": {"Ir": {"isomer_shift_mm_per_s": 2.33, "quadrupole_splitting_mm_per_s": 0.22, "Vzz_1e21_V_per_m2": 1.4, "asymmetry": 0, "Vzz_axis": "along c (towards a neighbouring Sc)"}}}, "ground_state": {"method": "r²SCAN", "program": "dft", "energy_above_hull_meV_per_atom": 21, "magnetic_order": "none"}, "notes_on_the_results": {"notes": ["The parameters are for atoms at rest. Velocities are for the γ ray of 73 keV. The splitting has the sign of eQVzz, for the ground level's tabulated quadrupole moment Q of +751 mb (Stone, IAEA, INDC(NDS)-0833, 2021).", "At Ir, a coarser mesh of k-points changes the quadrupole splitting by 0.02 mm/s.", "By Löwdin's projections in the DFT code, Ir's d orbitals hold 8.21 electrons, and dxy + dx²−y² − (dxz + dyz)/2 − dz² is +0.01, with z along the axis of Vzz. These counts move charge from anions to cations, so they compare only between sites with like neighbours, and to about 0.03 electron. A positive imbalance makes Vzz more positive, but uneven p orbitals, which aren't counted, often outweigh it.", "The isomer shift is against Ir metal, from the density at the nucleus by a straight line that is fitted to the measured shifts of 7 sites. So few sites make the known error itself unsure, and five of them are complex ions, which we calculated in salts of our own choice."]}, "run_times": {"this_property": ["r²SCAN single point with electric field gradients (7 atoms, 2,916 k-points): 2.1 min on 4 vCPUs (Intel Xeon).", "r²SCAN single point with electric field gradients on a coarser k-mesh as a check (7 atoms, 1,372 k-points): 49 s on 4 vCPUs (Intel Xeon).", "r²SCAN single point (7 atoms, 864 k-points): 19 s on 4 vCPUs (AMD EPYC).", "Together these used 13 vCPU-minutes."]}}